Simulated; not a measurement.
{"formula": "Fe3BO6", "space_group": "Pnma", "property": "orbital make-up of the electronic states", "method": {"name": "r²SCAN+U (U = 2.5 eV on Fe), with Löwdin's projections of the states", "program": "our DFT code", "known_error": "In our tests on eleven compounds of Cr to Ni, VASP's U, which acts on other orbitals than our DFT code's, gave the d states 1 to 9 points more of the valence edge, in one made the lowest empty state another band's, and moved the d states' centre up by up to 0.4 eV and the anion's p down by up to 0.6 in the five where those were compared, while another choice of orbitals often changes a share by 10 to 60% of itself."}, "notes": ["Our DFT code projects the states on free atoms' orbitals, made orthogonal by Löwdin's method, and our own script averages over energy, so counts and shares are approximate.", "A shell's centre is the mean energy of the middle 80% of its filled states, over all its element's atoms, and its marks are the means around their 10% and 90% points. Its count includes its share of the bonds, so a formally empty shell has one too.", "What a shell has below the lowest energy that is counted, as in the 2s bands of N, O and F, is left out, so its count can be short.", "Energies are from the valence-band top, and states are counted down to −12 eV. A shell may have gaps between its marks, so its centre is a mean and needn't be a level. Weight in a distant band can pull a mark far out, and the centre too.", "The U lowers the filled states of the shell that it acts on and raises the empty ones, so these figures depend on its size.", "The shares of the highest filled and the lowest empty state are means over any states that are degenerate with them. Those within 0.3 eV can differ, since a flatter band nearby can outweigh that state.", "The rest of the states lies in shells that aren't named, such as most elements' outer s, or in no orbital, as between the atoms. Most metals' empty p shells aren't projected on, so their neighbours' counts and shares take in part of that weight.", "The remaining notes are on the crystal's structure and ground state.", "In our tests on oxides, the gap in r²SCAN with a U missed measured ones by 0.5 eV on average, and was about as often too wide as too narrow.", "r²SCAN+U can choose the wrong magnetic order, or give one to a crystal that really has none."], "values": {"filled_shells": {"Fe 3d": {"electrons_per_atom": 5.7, "centre_eV": -5.75, "lower_mark_eV": -7.4, "upper_mark_eV": -1.9}, "B 2p": {"electrons_per_atom": 0.9, "centre_eV": -5.82, "lower_mark_eV": -7.6, "upper_mark_eV": -3.5}, "O 2p": {"electrons_per_atom": 5.1, "centre_eV": -3.48, "lower_mark_eV": -7.0, "upper_mark_eV": -0.9}}, "shares_within_0.3_eV_of_the_valence_band_top_percent": {"O 2p": 78, "Fe 3d": 20, "the rest": 2}, "shares_within_0.3_eV_of_the_conduction_band_bottom_percent": {"Fe 3d": 93, "O 2p": 6, "the rest": 2}, "shares_of_the_highest_filled_state_percent": {"O 2p": 80, "Fe 3d": 18, "the rest": 2}, "shares_of_the_lowest_empty_state_percent": {"Fe 3d": 94, "O 2p": 4, "the rest": 2}}, "structure": {"cell": {"a": 10.06, "b": 8.549, "c": 4.474}, "sites": [["Fe", "4c", 0.0874, 0.25, 0.0256], ["Fe", "8d", 0.1288, 0.5646, 0.5195], ["B", "4c", 0.2827, 0.25, 0.5894], ["O", "4c", 0.2814, 0.25, 0.2684], ["O", "4c", 0.4189, 0.25, 0.7249], ["O", "8d", 0.0348, 0.0824, 0.2656], ["O", "8d", 0.2148, 0.1119, 0.7342]], "relaxed_in": "r²SCAN+U (U = 2.5 eV on Fe)", "starting_structure": "a measured one from the Crystallography Open Database"}, "ground_state": {"method": "r²SCAN+U", "program": "our DFT code", "energy_above_hull_meV_per_atom": 3, "magnetic_order": "antiferromagnetic"}, "run_times": {"this_property": ["Our DFT code, r²SCAN+U single point with density of states (40 atoms, 54 k-points, 546-point k-mesh for the density of states, spin-polarised): 3.2 min on 16 vCPUs (AMD EPYC)."]}}